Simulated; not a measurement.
{"formula": "Eu2O2(SO4)", "space_group": "C2/c", "property": "relaxed structure and ground state", "method": {"name": "r²SCAN+rVV10", "program": "dft", "in_general": "The crystal is relaxed with density functional theory in a plane-wave PAW code, using r²SCAN+rVV10, with spin. That is r²SCAN, a meta-GGA functional, with the nonlocal rVV10 term for dispersion forces. DFT starts from a learned potential's guess (PET-MAD or PET-OMat) where that lies near the starting structure, and from the starting structure too where the guess goes far. A few collinear magnetic orders are tried wherever a moment survives, and the relaxation keeps the starting symmetry unless such an order lowers it. All this is at 0 K, for perfectly ordered crystals, without zero-point energy, spin–orbit coupling or a Hubbard U.", "caveats": ["r²SCAN can make the volume of a compound of divalent Eu 5% too small. It also binds trivalent Eu too weakly, by about 0.6 eV for each Eu atom beyond its usual error, in our test against measurement.", "The ground state's runs didn't search the filling of the open d or f shell, so a state of lower energy, perhaps with a gap, may have been missed."]}, "notes": ["r²SCAN can make the volume of a compound of divalent Eu 5% too small. It also binds trivalent Eu too weakly, by about 0.6 eV for each Eu atom beyond its usual error, in our test against measurement."], "caution": "Some of these results are doubtful; see the notes after them.", "structure": {"cell": {"a": 13.777, "b": 4.165, "c": 8.07, "beta": 107.4}, "sites": [["Eu", "8f", 0.168, 0.0105, 0.0835], ["S", "4e", 0, 0.4488, 0.25], ["O", "8f", 0.001, 0.238, 0.3991], ["O", "8f", 0.0925, 0.3523, 0.7954], ["O", "8f", 0.2457, 0.4809, 0.6227]], "relaxed_in": "r²SCAN+rVV10", "starting_structure": "a measured one from the Crystallography Open Database", "before_relaxation": {"space_group": "C2/c", "cell": {"a": 13.67, "b": 4.193, "c": 8.139, "beta": 107.46}, "sites": [["Eu", "8f", 0.1698, 0.0046, 0.0847], ["S", "4e", 0, 0.4598, 0.25], ["O", "8f", 0.0003, 0.2309, 0.3951], ["O", "8f", 0.0925, 0.3553, 0.7958], ["O", "8f", 0.2461, 0.4889, 0.6237]]}}, "values": {"volume_Å3_per_atom": 12.27, "density_g_per_cm3": 6.49, "formation_energy_eV_per_atom": -2.648, "cohesive_energy_eV_per_atom": 5.42, "band_gap_eV": 0.0, "magnetic_order": "ferromagnetic", "net_spin_moment_μB_per_formula_unit": 12.0, "largest_atomic_spin_moment_μB": 5.97}, "measured": ["Measured at an unlisted temperature: a = 13.670 Å, b = 4.193 Å, c = 8.139 Å and β = 107.46° (Zeitschrift für anorganische und allgemeine Chemie 628, 2171, 2002; COD 1531329). The relaxed volume is 0.7% smaller. In the measured cell, the relaxed fractional coordinates put every atom within 0.05 Å of its measured place."], "notes_on_the_results": {"notes": ["Relaxed Eu₂O₂(SO₄): space group C2/c, 18 atoms in the primitive cell, 12.27 Å³ per atom, 6.49 g/cm³", "Neighbours: Eu has 8 O at 2.29 to 2.71 Å [1 more O at 3.20 Å]. S has 4 O (2 at 1.47 and 2 at 1.49 Å). O1 has 1 S at 1.49 Å and 2 Eu at 2.56 Å. O2 has 1 S at 1.47 Å and 2 Eu at 2.66 and 2.71 Å. O3 has 4 Eu at 2.29 to 2.35 Å. The shortest Eu–Eu distance is 3.57 Å.", "Formation energy: −2.648 eV per atom, from distorted bcc Eu (space group Cmme, antiferromagnetic in r²SCAN+rVV10), orthorhombic S₈ (space group Fddd) and O₂ molecules.", "A moment of about 6 μB marks Eu as trivalent, or nearly so. The real trivalent ion has no moment in its ground state, since its orbital moment, which is left out here, cancels its spin. r²SCAN+rVV10 also puts its one empty majority-spin 4f level at or just above the Fermi level, which closes any real gap or makes it far too narrow.", "Magnetism: undecided, since the lowest states are too close to rank with confidence. One has opposed spins and no net moment, and the results here are for another, which is ferromagnetic, with a net moment of 12.00 μB per formula unit (μ₀M = 1.266 T). The moments within atomic spheres, whose radii are about 0.4 of each atom's shortest bond and so grow with it, are Eu 5.97, O3 −0.15 μB.", "This is the lowest state found from 11 collinear starts. On the structure relaxed from parallel spins, rougher runs with fewer k-points give the states these energies in meV per Eu, by the share of Eu–Eu pairs that are opposed: parallel, 0; none at 3.57 Å, none at 3.61 Å and all at 4.42 Å, +0.3; half at 3.57 Å, half at 3.61 Å and half at 4.42 Å, +12.5; all at 3.57 Å, none at 3.61 Å and none at 4.42 Å, +13.7. With the full k-points, and relaxed only where that promised a gain, the best other state lies 0.3 meV per Eu higher. The list leaves out further states, from +13.8 up.", "Band gap (r²SCAN+rVV10): none, or under 0.05 eV, as the valence and conduction bands touch or nearly do. The density of states at the Fermi level, averaged over about 0.1 eV, is 0.09 per eV per atom. Its spin polarisation is 100%, in favour of the majority spin. It is a half-metal: the minority spin has a gap of 5.02 eV, with the Fermi level 1.02 eV above the gap's lower edge. But r²SCAN puts europium's filled 4f states too high, which often closes a gap, and makes what is said of the two spins unreliable. The electrons here nearly fill whole bands, so the real crystal may well be a semiconductor."], "on_the_method": {"caveats": ["A moment of about 6 μB marks Eu as trivalent, or nearly so. The real trivalent ion has no moment in its ground state, since its orbital moment, which is left out here, cancels its spin. r²SCAN+rVV10 also puts its one empty majority-spin 4f level at or just above the Fermi level, which closes any real gap or makes it far too narrow.", "The density of states at the Fermi level, averaged over about 0.1 eV, is 0.09 per eV per atom. Its spin polarisation is 100%, in favour of the majority spin. It is a half-metal: the minority spin has a gap of 5.02 eV, with the Fermi level 1.02 eV above the gap's lower edge. But r²SCAN puts europium's filled 4f states too high, which often closes a gap, and makes what is said of the two spins unreliable."]}}, "run_times": {"this_calculation": ["r²SCAN+rVV10 single point, 17 runs (spin-polarised): from 9 s (18 atoms, 48 k-points) to 2.6 min (36 atoms, 216 k-points) on 16 vCPUs, summing to 7.3 min.", "r²SCAN+rVV10 relaxation (18 atoms, 200 k-points, spin-polarised, 6 steps): 54 s on 16 vCPUs (Intel Xeon).", "r²SCAN+rVV10 single point with band energies, 3 runs (18 atoms, 432 k-points, spin-polarised): from 26 s (bands at 30 k-points) to 37 s (bands at 283 k-points) on 16 vCPUs, summing to 98 s.", "Together these used 2.6 vCPU-hours."]}}